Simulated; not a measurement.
{"formula": "BaCu6Ge2S8", "space_group": "Pbcm", "property": "point defect", "of": {"defect": "Cu on Ge's site", "site": ["Ge", "4c", 0.0082, 0.25, 0]}, "method": {"name": "HSE06 supercell at one k-point, with the atoms held where r²SCAN left them after a search in PBEsol, and corrected for its size", "program": "VASP 6.6.1, with our DFT code for the band gap and the permittivities, and pydefect 0.10.1 for the correction"}, "notes": ["Where Cu has a partly filled d or f shell, its levels are less sure, since its structures and spins come from semilocal functionals, and a hybrid too can misplace such a shell.", "Each charge's spin was chosen at a k-point that splits degenerate levels, and in PBEsol unless another came close there, so a higher one may be the true one. Only the nearest neighbours are listed, so longer bonds may be left out.", "The remaining notes are on the crystal's structure and ground state.", "r²SCAN puts Cu's and Ag's filled d levels too high, so such a compound's gap is typically 0.6 to 1.1 eV too narrow, and can close."], "caution": "Some of these results are doubtful; see the notes after them.", "structure": {"cell": {"a": 6.109, "b": 11.979, "c": 17.485}, "sites": [["Ba", "4d", 0.0693, 0.2281, 0.25], ["Cu", "8e", 0.0517, 0.0042, 0.6285], ["Cu", "8e", 0.4424, 0.5926, 0.5469], ["Cu", "8e", 0.4924, 0.2059, 0.1247], ["Ge", "4c", 0.0082, 0.25, 0], ["Ge", "4d", 0.4566, 0.9573, 0.25], ["S", "4d", 0.1903, 0.4962, 0.25], ["S", "4d", 0.4219, 0.7716, 0.25], ["S", "8e", 0.2251, 0.63, 0.0556], ["S", "8e", 0.2285, 0.1656, 0.584], ["S", "8e", 0.3128, 0.0269, 0.1404]], "relaxed_in": "r²SCAN", "starting_structure": "a calculated one from the Materials Project"}, "values": {"host_band_gap_eV": 2.09, "stable_charges": [1, 0, -1, -2, -3], "transition_levels": [{"charges": "+1/0", "above_valence_band_eV": 0.04, "below_conduction_band_eV": 2.05}, {"charges": "0/-1", "above_valence_band_eV": 0.35, "below_conduction_band_eV": 1.74}, {"charges": "-1/-2", "above_valence_band_eV": 0.89, "below_conduction_band_eV": 1.2}, {"charges": "-2/-3", "above_valence_band_eV": 1.76, "below_conduction_band_eV": 0.33}]}, "ground_state": {"method": "r²SCAN", "program": "our DFT code", "energy_above_hull_meV_per_atom": 24, "magnetic_order": "none"}, "notes_on_the_results": {"notes": ["Charges from +3 to −3 were calculated, in a supercell of 136 atoms whose images lie 12.2 Å apart. There, at one mean-value k-point, away from Γ, VASP relaxed 23 defect structures with PBEsol, and then, with r²SCAN, the best at each charge that the defect held. A relaxation stops, often at its first step in the second functional, once it is predicted to gain under 4 meV more in the first or 8 meV in the second, and that gain is counted. One that runs out of steps may have up to 50 meV left. The size correction (after Kumagai and Oba) uses a static permittivity of 11.2 to 12.6 by axis. Of two sites it is on the one that is lowest at a charge of −3, by 0.08 eV in PBEsol. Its other charges were started only there, and on another site its levels may differ.", "VASP then ran HSE06 on six of the defect's structures and on the perfect cell, with the atoms held. Those are the states that were stable in r²SCAN or might become so, with any other spin that lay lowest in PBEsol but that neither of the two could hold, and the hybrid hasn't tested any other charge. The valence-band top is the perfect cell's highest level, moved by r²SCAN's step from its k-point to the true top, and the gap of 2.1 eV is HSE06's by our DFT code.", "As the Fermi level rises through the gap, the defect's charge goes from +1 to 0, then −1, then −2, then −3. (+1/0) lies 0.04 eV above the valence-band top and 2.05 eV below the conduction-band bottom. (0/−1) lies 0.35 eV above the valence-band top and 1.74 eV below the conduction-band bottom. (−1/−2) lies 0.89 eV above the valence-band top and 1.20 eV below the conduction-band bottom. (−2/−3) lies 1.76 eV above the valence-band top and 0.33 eV below the conduction-band bottom.", "Counting from the valence-band top, the study from r²SCAN's energies, in the same gap, has (+1/0) at 0.69 eV; (0/−1) at 0.96 eV; (−1/−2) at 1.39 eV; (−2/−3) at 1.90 eV. Not all of that study's levels are settled.", "At a charge of −3, it has 4 S at 2.28 Å, where Ge had 4 S at 2.24 Å. At a charge of −2, with one unpaired electron and 44% of the atoms' spin on one Cu, it has 4 S at 2.23 to 2.31 Å, where Ge had 4 S at 2.24 Å. At a charge of −1, with two unpaired electrons and 34% of the atoms' spin on one Cu and one S, it has 4 S at 2.26 Å, where Ge had 4 S at 2.24 Å. At a charge of 0, with one unpaired electron and 41% of the atoms' spin on two Cu and two S, it has 4 S at 2.22 to 2.26 Å, where Ge had 4 S at 2.24 Å. At a charge of +1, with two unpaired electrons and 41% of the atoms' spin on three Cu and two S, it has 4 S at 2.25 Å, where Ge had 4 S at 2.24 Å.", "The level (+1/0) lies so near the valence-band top that the charge +1 may not be stable."], "on_the_method": {"known_error": "This sort of defect wasn't checked systematically, but donors' levels deeper than 0.1 eV were 0.3 eV from measured ones on average, and anion vacancies' 0.5 eV."}}, "run_times": {"this_property": ["Our DFT code, r²SCAN single point (68 atoms, 8 k-points): 21 s on 16 vCPUs (AMD EPYC).", "Our DFT code, HSE06 single point with band energies (68 atoms, 4 k-points, bands at 3 k-points): 11 min on 32 vCPUs (AMD EPYC).", "Our DFT code, r²SCAN single point with band energies (68 atoms, 20 k-points, bands at 4 k-points): 33 s on 16 vCPUs (AMD EPYC).", "Our DFT code, r²SCAN DFPT Γ-point phonons, permittivity and Born charges with their ground state (68 atoms, 24 k-points, further k-points of its own for the field's response): 22 min on 16 vCPUs (AMD EPYC).", "pydefect, finite-size charge corrections, 39 runs: 2 to 11 s each on 4 vCPUs, summing to 2.1 min.", "Its runs, timed or not, include those on the perfect crystal, and the semilocal search for the defect's structures."]}}